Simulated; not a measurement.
{"property": "hyperfine couplings of a paramagnetic defect, as ESR and ENDOR would see them", "host": "β-Ga₂O₃", "formula": "Ga2O3", "defect": "Ca on a site of Ga next to a vacancy of Ga", "symbol": "Ca_Ga–v_Ga", "charge": -1, "spin_S": "1/2", "lies_on": "site 1 of Ga's 2 kinds (4 O at a mean 1.84 Å in the crystal) and site 2 of Ga's 2 kinds (6 O at a mean 2.00 Å in the crystal)", "method": "Every coupling is calculated by DFT, and not measured, in the plane-wave PAW program VASP 6.6.1 (a patched build), with the tensors as in Szász, Hornos, Marsman and Gali (Phys. Rev. B 88, 075202). Each is under its method's name: the screened hybrid HSE06; DD-PBE0, an unscreened hybrid with a share of 1/ε∞ = 0.265 of exact exchange (with ε∞ from r²SCAN in our DFT code); the meta-GGA r²SCAN; or the GGA PBEsol. With less exact exchange a trapped carrier tends to spread further. The cell has 170 sites, on r²SCAN's lattice from our DFT code, with the Γ point alone, a cutoff of 405 eV and the PAW files Ca_sv_GW, Ga_d_GW and O. The starting structure and the spin came from an earlier search over sites, shapes and spins, in r²SCAN and HSE06 in our DFT code. HSE06 relaxed it at that spin, aiming at forces under 0.05 eV/Å. Each method was then made self-consistent at that one structure and spin, from HSE06's orbitals. The contact term includes VASP's perturbative term for the core's polarisation at O, which VASP finds with a GGA's potential in every method. It leaves out the frozen core's polarisation at Ca and Ga. The calculation is scalar-relativistic, with no spin–orbit coupling, and so has no g shift and no orbital term. It has no vibrations either. Nuclear spins, moments and abundances are from EasySpin's table, after Stone (IAEA INDC(NDS)-0658 and 0650).", "lab_check": "For nuclei other than transition-metal guests' own, the method passed its check against 73 measured couplings of 45 centres: HSE06's median error in a coupling's size was 7%, with 65 within 30%. DD-PBE0's was 7%, r²SCAN's 10% and PBEsol's 19%. HSE06's median error in 16 measured quadrupole couplings' sizes was 8%, and 58 of 71 centres had the point group of their source's model. Signs weren't checked, and many of the measured values were read from abstracts or from others' tables. Another 8 measured centres have no finished calculation.", "known_error": "In tests in HSE06 on a few centres, the largest coupling of the atom with the most spin changed by up to 7% in a cell twice as large (5 centres, in SiC, AlN, Si₃N₄ and HfO₂), by up to 3% with a higher cutoff and finer grids (9 centres), and by under 1% when relaxed further (10). In the first two of those tests, weaker couplings changed by up to 11% and 6%. All of those were at the Γ point. For five more centres in smaller cells of InGaZnO₄, In₂O₃ and ZnO, three of them at a mean-value point, the higher cutoff and finer grids changed none by over 4%. In narrower gaps the spin reaches further, and the errors are larger: for Se⁺ in Si, in PBEsol, 512 sites on a mesh changed the nearest Si's coupling by about 20%, and a weaker one by over a factor of two. Each PAW file was tested on a few small radicals or free ions, against all-electron X2C in PySCF in the same functional, with the coupling's operator by our own code. Each isotope below has VASP's error in a for the worst test with s-like spin, and for the worst with pure p or d spin, whose a comes from polarisation alone, where there was such a test. Those errors are percentages of the all-electron HSE06 value, and a positive one lies on the side away from zero. With p or d spin, much of r²SCAN's and PBEsol's difference from HSE06 in a is this error in the core's treatment, so b and the atoms' spins compare the functionals more fairly. The field gradients weren't tested in that way. Quadrupole couplings of B, Zn, Ga, Ge and In may be somewhat off. Searching 61 defects again, with three times the random moves, found a lower state at 7 of their 183 stable charges (4%).", "definitions": "Couplings are for H = S·A·I, with the state's whole spin S, and include the sign of the isotope's magnetic moment. The isotropic part a is the contact term. The axial part b is half of the dipolar principal value of largest size, so an axial tensor has a + 2b along its axis and a − b across it. At g = 2, 28.0 MHz splits a line by 1 mT. Vzz is the electric field gradient's principal value of largest size, and η is |Vxx − Vyy|/|Vzz|. In the methods other than HSE06, b and Vzz are from the principal values whose axes lie nearest to HSE06's. An atom's spin is the net spin, in electrons, of all the space that is nearer to it than to any other atom, so a vacancy's is shared among its neighbours. The parts by angular momentum are those within its PAW sphere, which misses much of a diffuse orbital and can take in some of a neighbour's. Places are in Å from the defect's middle. They and the axes are in the Cartesian frame of the primitive cell below. A small v is a vacancy.", "structure_in_HSE06": {"in_words": "One Ca lies 0.50 Å from a 6-fold site of Ga, with 7 O at 2.16 to 2.83 Å. A 4-fold site of Ga is empty, 2.83 Å from the Ca. Of the host's other atoms, these have drawn together: O–O from 2.95 to 1.30 Å. Of the host's other atoms, these have drawn apart: Ga–O from 1.94 to 2.87 Å.", "atoms_as_element_x_y_z_spin": ["Ca 0.06 -0.72 1.22 0.00", "O -0.45 1.91 -1.04 0.47", "O 0.06 1.32 0.01 0.49", "O -1.11 -0.90 -1.35 0.00", "O 1.40 0.71 -2.65 0.01", "O -2.09 -0.80 1.38 0.00", "O 0.54 -2.64 0.36 0.00", "O 2.04 -0.76 2.41 0.00", "O -0.11 0.87 3.06 0.00", "O -0.10 -2.43 3.09 0.00"]}, "spin_on_all_atoms_by_element": {"HSE06": {"Ca": 0.0, "Ga": 0.0, "O": 1.0}, "DD-PBE0": {"Ca": 0.0, "Ga": 0.0, "O": 1.0}, "r²SCAN": {"Ca": 0.0, "Ga": 0.0, "O": 1.0}, "PBEsol": {"Ca": 0.0, "Ga": 0.01, "O": 0.99}}, "isotopes": {"⁴³Ca": {"I": "7/2", "γ/2π_MHz/T": -2.869, "Q_barn": -0.0408, "natural_abundance_percent": 0.135, "tests_on_radicals": {"with s-like spin": {"all_electron_a_in_HSE06_MHz": -299, "VASP's_error_percent": {"HSE06": 2, "r²SCAN": 3, "PBEsol": 3}}, "VASP's_error_in_b_in_HSE06_percent": -3}}, "¹⁷O": {"I": "5/2", "γ/2π_MHz/T": -5.774, "Q_barn": -0.0256, "natural_abundance_percent": 0.038, "tests_on_radicals": {"with s-like spin": {"all_electron_a_in_HSE06_MHz": -275, "VASP's_error_percent": {"HSE06": 3, "r²SCAN": 15, "PBEsol": 6}}, "with pure p spin": {"all_electron_a_in_HSE06_MHz": -58.8, "VASP's_error_percent": {"HSE06": 5, "r²SCAN": 69, "PBEsol": 19}}, "VASP's_error_in_b_in_HSE06_percent": 2}}, "⁶⁹Ga": {"I": "3/2", "γ/2π_MHz/T": 10.248, "Q_barn": 0.171, "natural_abundance_percent": 60.108, "tests_on_radicals": {"with s-like spin": {"all_electron_a_in_HSE06_MHz": 1783, "VASP's_error_percent": {"HSE06": -1, "r²SCAN": -3, "PBEsol": 0}}, "with pure p spin": {"all_electron_a_in_HSE06_MHz": -310, "VASP's_error_percent": {"HSE06": 22, "r²SCAN": 31, "PBEsol": 5}}, "VASP's_error_in_b_in_HSE06_percent": -2}}}, "about_the_shells": "No symmetry was imposed on the runs. The approximate point group has those of the crystal's operations that keep the nearby atoms within 0.07 Å (0.2 Å in a flexible network, if its bonds match), and the main spins and their couplings within 15%, in HSE06 or on a mesh if one was run. Spins and tensors are averaged over it, since the supercell and its k-point often have less symmetry than the defect. Where they split like nuclei by more than that, the group found is too low. A shell is the nuclei of one element that lie about as far from the defect's middle and whose principal values match within about 5% of the largest, by symmetry or by chance. Its values are their mean, and its place, neighbours and axis are those of one of them. Only the defect's own atoms, those with the most spin and the most strongly coupled are given, and none that lies nearly as close to the defect's image in the next cell. The values are for one frozen structure, whose spin can be gathered on fewer atoms than ESR finds. A real centre that hops or tunnels between like distortions shows their average, and one on another of the host's sites may differ.", "approximate_point_group": "C1", "shells": [{"nucleus": "⁴³Ca", "count": 1, "role": "the defect's own", "place_Å": "0.06 -0.72 1.22", "from_the_nearest_atom_with_the_most_spin_Å": 2.37, "neighbours": "7 O at 2.16 to 2.83 Å", "spin_on_each_atom": {"HSE06": 0.001, "DD-PBE0": 0.001, "r²SCAN": 0.001, "PBEsol": 0.002}, "spin_in_its_sphere_in_HSE06": {"s": -0.001}, "isotropic_a_MHz": {"HSE06": 1.35, "DD-PBE0": 1.39, "r²SCAN": 1.55, "PBEsol": 1.07}, "axial_b_MHz": {"HSE06": -0.17, "DD-PBE0": -0.17, "r²SCAN": -0.18, "PBEsol": -0.19}, "principal_values_in_HSE06_MHz": [1.59, 1.44, 1.01], "axis_of_b_in_HSE06": "-0.57 0.82 -0.10", "quadrupole_coupling_eQVzz/h_MHz": {"HSE06": -4.7, "DD-PBE0": -4.71, "r²SCAN": -4.68, "PBEsol": -4.61}, "η_in_HSE06": 0.53}, {"nucleus": "¹⁷O", "count": 1, "role": "the one with the most spin in HSE06", "place_Å": "0.06 1.32 0.01", "neighbours": "1 O at 1.30 Å, 1 Ga at 2.18 Å and 1 Ca at 2.37 Å", "spin_on_each_atom": {"HSE06": 0.493, "DD-PBE0": 0.494, "r²SCAN": 0.476, "PBEsol": 0.45}, "spin_in_its_sphere_in_HSE06": {"s": 0.009, "p": 0.404}, "isotropic_a_MHz": {"HSE06": -47.3, "DD-PBE0": -48.3, "r²SCAN": -68.3, "PBEsol": -21.2}, "core's_part_of_a_in_HSE06_MHz": 70.6, "axial_b_MHz": {"HSE06": -85.8, "DD-PBE0": -86.2, "r²SCAN": -82.9, "PBEsol": -75.3}, "principal_values_in_HSE06_MHz": [-219, 40.3, 36.8], "axis_of_b_in_HSE06": "0.88 -0.10 -0.46", "quadrupole_coupling_eQVzz/h_MHz": {"HSE06": 15.1, "DD-PBE0": 15.1, "r²SCAN": 14.8, "PBEsol": 13.8}, "η_in_HSE06": 0.91}, {"nucleus": "¹⁷O", "count": 1, "place_Å": "-0.45 1.91 -1.04", "from_the_nearest_atom_with_the_most_spin_Å": 1.3, "neighbours": "1 O at 1.30 Å and 1 Ga at 1.97 Å", "spin_on_each_atom": {"HSE06": 0.468, "DD-PBE0": 0.468, "r²SCAN": 0.459, "PBEsol": 0.44}, "spin_in_its_sphere_in_HSE06": {"s": 0.008, "p": 0.386}, "isotropic_a_MHz": {"HSE06": -44.6, "DD-PBE0": -45.7, "r²SCAN": -64.7, "PBEsol": -20.5}, "core's_part_of_a_in_HSE06_MHz": 68.3, "axial_b_MHz": {"HSE06": -82.5, "DD-PBE0": -82.8, "r²SCAN": -80.8, "PBEsol": -74.7}, "principal_values_in_HSE06_MHz": [-210, 40.6, 35.1], "axis_of_b_in_HSE06": "0.86 -0.15 -0.48", "quadrupole_coupling_eQVzz/h_MHz": {"HSE06": -13.8, "DD-PBE0": -13.8, "r²SCAN": -13.8, "PBEsol": -13.2}, "η_in_HSE06": 0.8}, {"nucleus": "⁶⁹Ga", "count": 1, "place_Å": "0.15 3.79 -1.10", "from_the_nearest_atom_with_the_most_spin_Å": 2.71, "neighbours": "4 O at 1.80 to 1.97 Å", "spin_on_each_atom": {"HSE06": -0.003, "DD-PBE0": -0.003, "r²SCAN": -0.004, "PBEsol": -0.001}, "spin_in_its_sphere_in_HSE06": {"s": -0.002, "p": -0.005, "d": 0.002}, "isotropic_a_MHz": {"HSE06": -43.5, "DD-PBE0": -43.0, "r²SCAN": -55.9, "PBEsol": -46.6}, "axial_b_MHz": {"HSE06": -1.58, "DD-PBE0": -1.58, "r²SCAN": -1.96, "PBEsol": -1.75}, "principal_values_in_HSE06_MHz": [-46.6, -42.8, -41.0], "axis_of_b_in_HSE06": "0.70 0.63 0.34", "quadrupole_coupling_eQVzz/h_MHz": {"HSE06": 47.2, "DD-PBE0": 47.4, "r²SCAN": 45.1, "PBEsol": 43.9}, "η_in_HSE06": 0.87}, {"nucleus": "⁶⁹Ga", "count": 1, "place_Å": "0.00 2.43 1.88", "from_the_nearest_atom_with_the_most_spin_Å": 2.18, "neighbours": "6 O at 1.93 to 2.18 Å", "spin_on_each_atom": {"HSE06": 0.002, "DD-PBE0": 0.002, "r²SCAN": 0.001, "PBEsol": 0.002}, "spin_in_its_sphere_in_HSE06": {"s": -0.001, "d": 0.002}, "isotropic_a_MHz": {"HSE06": -12.0, "DD-PBE0": -12.0, "r²SCAN": -14.0, "PBEsol": -6.45}, "axial_b_MHz": {"HSE06": 1.87, "DD-PBE0": 1.87, "r²SCAN": 1.7, "PBEsol": 1.99}, "principal_values_in_HSE06_MHz": [-13.9, -13.8, -8.23], "axis_of_b_in_HSE06": "0.03 0.53 0.85", "quadrupole_coupling_eQVzz/h_MHz": {"HSE06": 22.4, "DD-PBE0": 22.6, "r²SCAN": 21.2, "PBEsol": 20.0}, "η_in_HSE06": 0.56}, {"nucleus": "¹⁷O", "count": 1, "place_Å": "-1.87 2.26 1.41", "from_the_nearest_atom_with_the_most_spin_Å": 2.56, "neighbours": "3 Ga at 1.83 to 1.95 Å", "spin_on_each_atom": {"HSE06": 0.011, "DD-PBE0": 0.011, "r²SCAN": 0.014, "PBEsol": 0.018}, "spin_in_its_sphere_in_HSE06": {"s": 0.001, "p": 0.009}, "isotropic_a_MHz": {"HSE06": -4.33, "DD-PBE0": -4.2, "r²SCAN": -5.97, "PBEsol": -6.49}, "core's_part_of_a_in_HSE06_MHz": 1.4, "axial_b_MHz": {"HSE06": -2.31, "DD-PBE0": -2.27, "r²SCAN": -2.77, "PBEsol": -2.98}, "principal_values_in_HSE06_MHz": [-8.95, -2.06, -1.97], "axis_of_b_in_HSE06": "0.85 -0.49 -0.18", "quadrupole_coupling_eQVzz/h_MHz": {"HSE06": 6.99, "DD-PBE0": 6.98, "r²SCAN": 6.85, "PBEsol": 6.88}, "η_in_HSE06": 0.16}, {"nucleus": "⁶⁹Ga", "count": 1, "place_Å": "-3.18 2.20 -1.87", "from_the_nearest_atom_with_the_most_spin_Å": 3.85, "neighbours": "5 O at 1.87 to 2.05 Å", "spin_on_each_atom": {"HSE06": 0.001, "DD-PBE0": 0.001, "r²SCAN": 0.001, "PBEsol": 0.002}, "spin_in_its_sphere_in_HSE06": {"d": 0.001}, "isotropic_a_MHz": {"HSE06": -7.05, "DD-PBE0": -7.07, "r²SCAN": -7.53, "PBEsol": -5.05}, "axial_b_MHz": {"HSE06": 0.65, "DD-PBE0": 0.65, "r²SCAN": 0.61, "PBEsol": 0.71}, "principal_values_in_HSE06_MHz": [-7.74, -7.67, -5.74], "axis_of_b_in_HSE06": "0.96 -0.12 0.25", "quadrupole_coupling_eQVzz/h_MHz": {"HSE06": 30.3, "DD-PBE0": 30.5, "r²SCAN": 28.8, "PBEsol": 27.9}, "η_in_HSE06": 0.34}, {"nucleus": "⁶⁹Ga", "count": 1, "place_Å": "-2.85 3.78 1.11", "from_the_nearest_atom_with_the_most_spin_Å": 3.96, "neighbours": "4 O at 1.83 to 1.85 Å", "spin_on_each_atom": {"HSE06": 0.001, "DD-PBE0": 0.001, "r²SCAN": 0.001, "PBEsol": 0.002}, "spin_in_its_sphere_in_HSE06": {"p": 0.001}, "isotropic_a_MHz": {"HSE06": 4.48, "DD-PBE0": 4.4, "r²SCAN": 6.03, "PBEsol": 8.17}, "axial_b_MHz": {"HSE06": 0.96, "DD-PBE0": 0.95, "r²SCAN": 1.15, "PBEsol": 1.32}, "principal_values_in_HSE06_MHz": [6.41, 3.72, 3.32], "axis_of_b_in_HSE06": "-0.55 0.83 -0.10", "quadrupole_coupling_eQVzz/h_MHz": {"HSE06": 16.7, "DD-PBE0": 16.8, "r²SCAN": 16.4, "PBEsol": 16.6}, "η_in_HSE06": 0.55}], "agreement_between_methods": {"about": "Each is against HSE06. The overlap is 1 − Σ|s − s′|/Σ(|s| + |s′|) over all atoms, and is 1 where their spins are the same. The counts and the mean are over the shells above that have a principal value of 5 MHz or more in HSE06, and the mean is of the changes' sizes, in the principal value whose axis lies nearest to that of HSE06's largest. DD-PBE0 has nearly HSE06's share of exact exchange in this host, so their agreement is little test.", "DD-PBE0": {"overlap_of_the_atoms'_spins": 1.0, "shells_with_the_same_sign_of_a": "7 of 7", "same_strongest_shell": true, "mean_change_in_the_largest_principal_value_percent": 1}, "r²SCAN": {"overlap_of_the_atoms'_spins": 0.97, "shells_with_the_same_sign_of_a": "7 of 7", "same_strongest_shell": true, "mean_change_in_the_largest_principal_value_percent": 17}, "PBEsol": {"overlap_of_the_atoms'_spins": 0.93, "shells_with_the_same_sign_of_a": "7 of 7", "same_strongest_shell": true, "mean_change_in_the_largest_principal_value_percent": 31}}, "host_crystal": {"space_group": "C2/m", "primitive_cell_Å": ["0.0000 3.0398 0.0000", "-1.3888 0.0000 5.6410", "6.1283 -1.5199 0.0022"], "supercell_matrix": [[-2, -2, -1], [-4, 1, 0], [1, -1, -2]], "nearest_image_Å": 12.6}, "run_times": ["a rough start in PBEsol or PBEsol+U, an HSE06 relaxation, and the couplings in HSE06 and then in the three other methods, in VASP (169 atoms): 10,233 s on 32 vCPUs (AMD EPYC)."]}